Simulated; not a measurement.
{"formula": "BaPd(SO4)2", "space_group": "C2/m", "property": "point defect", "of": {"defect": "Cr on Pd's site"}, "method": {"name": "r²SCAN supercell at one k-point, searched from several starting structures in PBEsol, corrected for its size, and set against HSE06's band edges", "program": "VASP 6.6.1, with our DFT code for the band edges and the permittivity, and pydefect 0.10.1 for the correction", "known_error": "Twenty-nine levels of Ti to Cu, nearly all in tetrahedral semiconductors, were 0.2 eV from measured ones on average, but both in gaps of over 3.5 eV were 0.8 too high; formation energies were 0.5 eV off for Schottky and Frenkel pairs, nearly all in halides, and a like calculation of neutral oxygen vacancies was 0.8 eV off."}, "notes": ["Charges from +4 to 0 were calculated, in a supercell of 48 atoms whose images lie 9.6 Å apart. There, at one mean-value k-point, away from Γ, VASP relaxed 22 defect structures with PBEsol, and then, with r²SCAN, the best at each charge that the defect held. A relaxation stops, often at its first step in the second functional, once it is predicted to gain under 4 meV more in the first or 8 meV in the second, and that gain is counted. One that runs out of steps may have up to 50 meV left. The size correction (after Kumagai and Oba) uses a static permittivity of 4.9 to 8.3 by axis.", "Only the nearest neighbours are listed, so longer bonds may be left out.", "The remaining notes are on the crystal's structure and ground state.", "In our tests on compounds of Rh, Ir, Pd, Pt or Au with oxygen or a halogen, the gap in r²SCAN was typically 30 to 50% narrower than HSE06's, which may itself be too wide."], "caution": "Some of these results are doubtful; see the notes after them.", "structure": {"cell": {"a": 10.408, "b": 5.069, "c": 8.14, "beta": 118.7}, "sites": [["Ba", "2a", 0, 0, 0], ["Pd", "2c", 0, 0, 0.5], ["S", "4i", 0.406, 0, 0.232], ["O", "4i", 0.285, 0, 0.2724], ["O", "4i", 0.3637, 0, 0.0317], ["O", "8j", 0.0027, 0.2606, 0.314]], "relaxed_in": "r²SCAN", "starting_structure": "a calculated one from the Alexandria database"}, "values": {"stable_charges": null, "transition_levels": null, "formation_energy_with_fermi_level_at_valence_band_top_eV": null, "formation_energy_with_fermi_level_in_mid_gap_eV": null}, "ground_state": {"method": "r²SCAN", "program": "our DFT code", "energy_above_hull_meV_per_atom": 25, "magnetic_order": "none"}, "notes_on_the_results": {"notes": ["The band edges are HSE06's, by our DFT code, 3.3 eV apart. Aligned by the mean electrostatic potential, HSE06's valence-band top lies 1.08 eV below r²SCAN's, and its conduction-band bottom 0.68 eV above r²SCAN's, whose gap is 1.57 eV with the supercell's settings. Unless it is said below, a deep level stays put while those edges move, so its depth changes by that edge's shift.", "The defect's levels aren't settled, since at a charge of +4 and +1 a run didn't finish or didn't settle.", "The study goes on without counting those runs of the defect, so none of the numbers below is settled. That leaves no calculated state at a charge of +4 and +1, though one there may be stable. It may lie far lower, so any formation energy below may be far too high, and any charge beyond those that were calculated is a guess. The states that are counted give no level in the gap.", "At a charge of 0, with four unpaired electrons and 98% of the atoms' spin on one Cr, it has 4 O at 2.01 Å, where Pd had 4 O at 2.02 Å.", "Formation energy, not settled: 1.71 eV with the Fermi level in mid-gap (1.71 eV at the valence-band top and 1.71 eV at the conduction-band bottom), under the conditions of growth that favour the defect most, with chemical potentials, counted from the elements at 0 K, of −5.05 eV for Cr and 0.00 eV for Pd, in equilibrium with elemental Pd, solid PdSO₄ from OQMD and solid Cr₂(SO₄)₃. These energies put the crystal 25 meV per atom above its competing phases of other formulas, which is within the functional's error, so it is taken as level with them, which narrows the chemical potentials' range or fixes them.", "At a charge of +4, +2 and 0 at least one starting structure didn't settle, or rearranged the whole cell, and is left out. Where Cr has a partly filled d or f shell, its levels are less sure, since r²SCAN misplaces such a shell. No run was made at a negative charge, since the search stops where PBEsol shows no level of the defect's own for more electrons, so such a state isn't ruled out."]}, "run_times": {"this_property": ["Our DFT code, r²SCAN single point (12 atoms, 60 k-points): 12 s on 4 vCPUs (Intel Xeon).", "Our DFT code, HSE06 single point with band energies (12 atoms, 60 k-points, bands at 2 k-points): 52 s on 16 vCPUs (Intel Xeon).", "Our DFT code, r²SCAN single point with band energies (12 atoms, 100 k-points, bands at 4 k-points): 12 s on 4 vCPUs (Intel Xeon).", "Our DFT code, r²SCAN DFPT Γ-point phonons, permittivity and Born charges with their ground state (12 atoms, 100 k-points, further k-points of its own for the field's response): 56 s on 16 vCPUs (Intel Xeon).", "pydefect, finite-size charge corrections, 11 runs: 2 to 4 s each on 4 vCPUs (AMD EPYC), summing to 26 s.", "Its runs, timed or not, include those on the perfect crystal, and any on an element, but not those behind its hull of competing phases."]}}